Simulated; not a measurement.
{"formula": "Hf3IrGa3", "space_group": "Cmcm", "property": "Bader charges", "method": {"name": "r²SCAN, with Bader's analysis of the density", "program": "our DFT code", "known_error": "In our tests on over 100 crystals, our DFT code's and VASP's mean charges of an element differed by 0.01 e in the median, and by about 0.3 e at most, in perchlorates, where our DFT code's match a calculation with all the electrons."}, "notes": ["Sites are numbered by element in the order of the structure's list, and are given only where an element's atoms differ by 0.05 e or more.", "A Bader charge is not an oxidation state: in a salt it's usually smaller, and in an alloy it also counts how the atoms share the space.", "Our own script averages the atoms' charges, and gives any maximum of the density on a bond between two like atoms of a non-metal or metalloid to those atoms.", "Electrons between the atoms, as in an electride, count as an atom's unless the density has a maximum there.", "The values leave out spin–orbit coupling."], "values": {"mean_charges_e": {"Hf": 1.46, "Ir": -1.76, "Ga": -0.88}, "charges_of_unlike_sites_e": {"Hf1": 1.39, "Hf2": 1.5, "Ga1": -1.22, "Ga2": -0.7}, "mean_basin_volumes_Å3": {"Hf": 15.3, "Ir": 23.7, "Ga": 17.8}}, "structure": {"cell": {"a": 3.761, "b": 10.012, "c": 13.063}, "sites": [["Hf", "4c", 0, 0.0096, 0.25], ["Hf", "8f", 0, 0.3099, 0.0975], ["Ir", "4a", 0, 0, 0], ["Ga", "4c", 0, 0.7411, 0.25], ["Ga", "8f", 0, 0.4086, 0.6034]], "relaxed_in": "r²SCAN", "starting_structure": "a calculated one from the Alexandria database"}, "ground_state": {"method": "r²SCAN", "program": "our DFT code", "energy_above_hull_meV_per_atom": 89, "magnetic_order": "none"}, "run_times": {"this_property": ["Our DFT code, r²SCAN single point with Bader charges (14 atoms, 450 k-points): 40 s on 16 vCPUs (Intel Xeon)."]}}